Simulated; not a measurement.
{"formula": "Nb8O3(PO4)(P2O7)7", "space_group": "P1", "property": "Bader charges", "method": {"name": "r²SCAN, with Bader's analysis of the density", "program": "our DFT code", "known_error": "In our tests on over 100 crystals, our DFT code's and VASP's mean charges of an element differed by 0.01 e in the median, and by about 0.3 e at most, in perchlorates, where our DFT code's match a calculation with all the electrons."}, "notes": ["Sites are numbered by element in the order of the structure's list, and are given only where an element's atoms differ by 0.05 e or more.", "A Bader charge is not an oxidation state: in a salt it's usually smaller, and in an alloy it also counts how the atoms share the space.", "Our own script averages the atoms' charges, and gives any maximum of the density on a bond between two like atoms of a non-metal or metalloid to those atoms.", "The remaining notes are on the crystal's structure and ground state.", "r²SCAN can choose the wrong magnetic order, or give one to a crystal that really has none."], "caution": "The crystal's structure or ground state is in some doubt; see the notes after the results.", "values": {"mean_charges_e": {"Nb": 2.85, "P": 3.92, "O": -1.46}, "charges_of_unlike_sites_e": {"Nb1": 2.67, "Nb2": 3.01, "Nb3": 2.7, "Nb4": 2.89, "Nb5": 2.88, "Nb6": 2.88, "Nb7": 3.03, "Nb8": 2.71, "P1": 3.92, "P2": 3.92, "P3": 3.93, "P4": 3.86, "P5": 3.92, "P6": 3.93, "P7": 3.92, "P8": 3.92, "P9": 3.89, "P10": 3.93, "P11": 3.92, "P12": 3.92, "P13": 3.93, "P14": 3.92, "P15": 3.92, "O1": -1.49, "O2": -1.46, "O3": -1.45, "O4": -1.42, "O5": -1.38, "O6": -1.49, "O7": -1.5, "O8": -1.5, "O9": -0.85, "O10": -1.44, "O11": -1.49, "O12": -1.6, "O13": -1.61, "O14": -1.6, "O15": -1.47, "O16": -1.46, "O17": -1.38, "O18": -0.83, "O19": -1.45, "O20": -1.5, "O21": -1.49, "O22": -1.47, "O23": -1.5, "O24": -1.44, "O25": -1.44, "O26": -0.84, "O27": -1.49, "O28": -1.49, "O29": -1.53, "O30": -1.44, "O31": -1.44, "O32": -1.5, "O33": -1.47, "O34": -1.49, "O35": -1.49, "O36": -1.45, "O37": -1.53, "O38": -1.46, "O39": -1.61, "O40": -1.48, "O41": -1.6, "O42": -1.61, "O43": -1.6, "O44": -1.49, "O45": -1.53, "O46": -1.44, "O47": -1.5, "O48": -1.5, "O49": -1.5, "O50": -1.46, "O51": -1.47, "O52": -1.46, "O53": -1.46, "O54": -1.48, "O55": -1.48, "O56": -1.48}, "mean_basin_volumes_Å3": {"Nb": 9.7, "P": 2.8, "O": 16.6}}, "structure": {"cell": {"a": 11.319, "b": 11.4, "c": 11.521, "alpha": 61.25, "beta": 60.8, "gamma": 60.7}, "sites": [["Nb", "1a", 0, 0, 0], ["Nb", "1a", 0.0012, 0.0059, 0.4982], ["Nb", "1a", 0.0019, 0.4971, 0.4991], ["Nb", "1a", 0.0141, 0.5006, 0.002], ["Nb", "1a", 0.4806, 0.0195, 0.0043], ["Nb", "1a", 0.4927, 0.4851, 0.9999], ["Nb", "1a", 0.4963, 0.0015, 0.5002], ["Nb", "1a", 0.4977, 0.4996, 0.5035], ["P", "1a", 0.0683, 0.8157, 0.8059], ["P", "1a", 0.1912, 0.6936, 0.1906], ["P", "1a", 0.2078, 0.3766, 0.7129], ["P", "1a", 0.2161, 0.2069, 0.3772], ["P", "1a", 0.2991, 0.8035, 0.294], ["P", "1a", 0.3166, 0.0535, 0.8149], ["P", "1a", 0.3895, 0.704, 0.7127], ["P", "1a", 0.6071, 0.2972, 0.2896], ["P", "1a", 0.6825, 0.6905, 0.9395], ["P", "1a", 0.6829, 0.9431, 0.1858], ["P", "1a", 0.6981, 0.1972, 0.7114], ["P", "1a", 0.7886, 0.6201, 0.2916], ["P", "1a", 0.7921, 0.7953, 0.6141], ["P", "1a", 0.8105, 0.3068, 0.8109], ["P", "1a", 0.9298, 0.1909, 0.1902], ["O", "1a", 0.0123, 0.0766, 0.1217], ["O", "1a", 0.0762, 0.806, 0.1228], ["O", "1a", 0.0845, 0.8786, 0.6502], ["O", "1a", 0.1116, 0.3402, 0.4256], ["O", "1a", 0.1169, 0.1171, 0.4342], ["O", "1a", 0.1213, 0.4545, 0.8184], ["O", "1a", 0.1296, 0.4033, 0.6238], ["O", "1a", 0.1317, 0.6142, 0.3426], ["O", "1a", 0.1522, 0.4872, 0.0333], ["O", "1a", 0.1525, 0.8817, 0.383], ["O", "1a", 0.2017, 0.997, 0.8543], ["O", "1a", 0.2266, 0.7471, 0.8112], ["O", "1a", 0.2431, 0.2143, 0.8063], ["O", "1a", 0.2683, 0.781, 0.1868], ["O", "1a", 0.2974, 0.5984, 0.1021], ["O", "1a", 0.2999, 0.2321, 0.2293], ["O", "1a", 0.314, 0.1202, 0.4731], ["O", "1a", 0.3446, 0.1756, 0.0039], ["O", "1a", 0.3516, 0.4036, 0.6217], ["O", "1a", 0.3686, 0.6613, 0.3848], ["O", "1a", 0.3907, 0.8973, 0.2028], ["O", "1a", 0.3954, 0.9722, 0.9189], ["O", "1a", 0.4065, 0.6169, 0.637], ["O", "1a", 0.4207, 0.8422, 0.6069], ["O", "1a", 0.4254, 0.0501, 0.6691], ["O", "1a", 0.4574, 0.3737, 0.9732], ["O", "1a", 0.4752, 0.6354, 0.8089], ["O", "1a", 0.5217, 0.3704, 0.1924], ["O", "1a", 0.5627, 0.6341, 0.9973], ["O", "1a", 0.5762, 0.9484, 0.332], ["O", "1a", 0.5779, 0.1573, 0.3922], ["O", "1a", 0.5885, 0.3819, 0.3687], ["O", "1a", 0.6054, 0.0213, 0.0813], ["O", "1a", 0.61, 0.1001, 0.8038], ["O", "1a", 0.6259, 0.3397, 0.623], ["O", "1a", 0.644, 0.5955, 0.3865], ["O", "1a", 0.6437, 0.811, 0.9863], ["O", "1a", 0.6839, 0.8765, 0.5352], ["O", "1a", 0.702, 0.7672, 0.7701], ["O", "1a", 0.7065, 0.4016, 0.9008], ["O", "1a", 0.7337, 0.218, 0.8162], ["O", "1a", 0.7542, 0.7821, 0.1958], ["O", "1a", 0.7698, 0.2564, 0.1899], ["O", "1a", 0.7986, 0.9998, 0.144], ["O", "1a", 0.8228, 0.5746, 0.951], ["O", "1a", 0.8432, 0.1222, 0.6178], ["O", "1a", 0.8659, 0.3884, 0.6588], ["O", "1a", 0.8678, 0.5411, 0.1878], ["O", "1a", 0.8707, 0.5948, 0.3768], ["O", "1a", 0.8796, 0.8863, 0.5718], ["O", "1a", 0.8903, 0.6568, 0.5815], ["O", "1a", 0.9184, 0.131, 0.3446], ["O", "1a", 0.9276, 0.1952, 0.8761], ["O", "1a", 0.9848, 0.9274, 0.8779], ["O", "1a", 0.9956, 0.306, 0.1094], ["O", "1a", 0.9971, 0.7058, 0.8777]], "relaxed_in": "r²SCAN", "starting_structure": "a calculated one from the Materials Project"}, "ground_state": {"method": "r²SCAN", "program": "our DFT code", "energy_above_hull_meV_per_atom": 26, "magnetic_order": "ferromagnetic"}, "notes_on_the_results": {"notes": ["The basins leave out 2% of the cell, where the density is under 0.001 electrons per bohr³.", "The remaining notes are on the crystal's structure and ground state.", "The crystal's relaxation began in space group R3 with 79 atoms in the primitive cell, and didn't keep that symmetry.", "Without a U, the gap in r²SCAN of a compound with moments on an open d shell can be several times too narrow."]}, "run_times": {"this_property": ["Our DFT code, r²SCAN single point with Bader charges (79 atoms, 48 k-points, spin-polarised): 11 min on 16 vCPUs (AMD EPYC)."]}}